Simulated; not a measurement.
{"subject": "A step of wet etching: the Si–Si bond of Si(SiH₃)(OH)₂–SiH₃, attacked in water by HF, with 1 further water molecule", "context": "The cluster is a free molecule that stands for one site of silicon, with no lattice to hold it. The etchant is met in dilute HF. Clusters and etchants are crossed systematically, so this needn't be a workable etch, and one step's rate isn't a film's etch rate.", "cluster_smiles": "O[Si:1](O)([SiH3])[SiH3:2]", "etchant_smiles": "[FH:3]", "numbered_atoms": "1 is the centre, 2 leaves it, and 3 or an atom like it attacks. Protons on N, O, S and halogens are free to move, so the names are of the starting forms.", "total_charge": 0, "method": {"search": "A learned potential (OrbMol-v2), with a correction for the solvent that we fitted to DFT, searched at random for the complexes, intermediates and saddles, with protons passing directly or by way of the other molecules. It kept only paths on which the named etchant breaks the named bond, though a water may bind the centre too, and which leave the cluster's other bonds whole. So an attack by another of the molecules, on another bond or on a capping group may be faster. Most of that search ran on a quicker network that we taught to copy the potential, which then refined the lowest. All structures are closed shells, so no path by way of radicals, or of the solid's own electrons and holes, was searched.", "structures_and_vibrations": "B3LYP-D4 in PySCF, in a C-PCM continuum of water with SMD's radii (but at least 2 Å for metals), then converged the lowest candidates, followed each saddle downhill to both its ends by relaxations in short steps, and gave the vibrations, by differences of its forces. Its basis is def2-SVP on H to F, and def2-TZVP on heavier atoms without the main groups' f functions, with diffuse functions on N, chalcogens and halogens. Every structure, vibration and energy here is from DFT or beyond. ", "energies": "Final energies are single points by PySCF, in the def2-TZVPD basis with density fitting, in SMD's continuum of water at 25 °C, with SMD18's radii for Br and I and at least 2 Å for each metal. Elements past Kr have def2's scalar-relativistic core potentials, and there is no other relativity, no spin–orbit coupling and no counterpoise correction. The second continuum is C-PCM, with 1.2 times the van der Waals radii (1.32 Å for H, and at least 2.4 Å for metals) and no surface tensions. The values in a vacuum are on the same structures. There most ions with two or more negative charges don't bind their last electrons, which only the basis holds in. CCSD(T) is a composite estimate of its basis limit in a vacuum, with ωB97M-V's solvation energy added: Hartree–Fock in quadruple zeta, MP2's correlation extrapolated from triple and quadruple zeta (both by PySCF), and Psi4's DLPNO-CCSD(T) less its local MP2 in triple zeta, with its normal cut-offs, but for a tight one on pairs and looser ones on triples. The bases are jun-cc-pV(n+d)Z for H, B to F and Al to Cl, cc-pwCVnZ for the d block, and aug-cc-pwCVnZ less its highest diffuse shell for the heavier p block, with core potentials from Cu on. The d block's outer cores and the heavier p block's d shells are correlated, and other cores are frozen. On 14 small reactions of ours, the local approximation was 0.014 eV (0.6% of their mean size) from canonical CCSD(T) on average, and at most 0.04 eV (3%), and bound every complex a little too weakly.", "charges_and_bond_orders": "Charges, Wiberg's bond orders (both in intrinsic atomic orbitals) and frontier levels are ωB97M-V's in SMD. Atoms are numbered by their lines in that point's own structure, and angles are in degrees.", "free_energies": "A free energy adds to each method's energy the zero-point and thermal terms of a rigid rotor and harmonic oscillator, with Grimme's free-rotor entropy for soft modes, at 1 mol/L. Each state is the lowest arrangement that was found for it, with no symmetry number or entropy of conformers, so values are for one bond. Changes of conformer and of hydrogen bonds, the moves of protons away from an intermediate's centre or within the reactants' and products' complexes, and a metal's uptake of water are all taken to be fast.", "barriers_and_rates": "The barrier is the largest rise in free energy along the path, from the separate reactants, their complex, or any intermediate that is reached before that rise's top. B3LYP-D4, with estimated thermal terms, judges which minima off the path are so reached. But where such a minimum seemed deep enough to raise the barrier, and its way in lay within about 30 kJ/mol of that top, ωB97M-V at 25 °C settles it for all methods. Every method's barrier is along the path that is lowest by ωB97M-V, which needn't be its own lowest. Rates are Eyring's, with no tunnelling or recrossing. The continuum is that of pure water at 25 °C at every temperature, which is a rough stand-in for a hot or concentrated bath, and its own entropy is counted in the energy. Bringing molecules together costs a gas's entropy here, so a barrier from the separate reactants probably grows too fast with temperature, by roughly 15 kJ/mol in 100 K, and these rates give no reliable activation energy."}, "known_errors": "These calculations missed their check against measurements, in every method. On 31 measured rates of molecules in water, ωB97M-V's barriers are 13 kJ/mol (17%) off on average, which is over a hundredfold in rate. It orders 49 of 53 clearly different pairs of molecules' rates rightly, but its differences are about as far off as the measured ones are large. Against 19 etch rates of Si, Ge and their compounds, each taken as one site's barrier, it's 27 kJ/mol (30%) off, and orders only 16 of 21 clear pairs rightly, so it doesn't predict selectivities. Its 22 activation energies are 30 kJ/mol (51%) too low on average. No molecule tested an oxidation, fluoride's attack on Si, or any bond of Si or Ge but Si–O, and nothing tested HfO₂, ZrO₂, a low-k film or any III–V compound but AlN. For Si–Si and Si–H bonds, ωB97M-V's barriers are 4 kJ/mol (5%) off on average against five etch rates of silicon, in baths with no oxidant. In our own tests, three new searches in place of the one, with an earlier and less thorough way of following them up, moved 102 barriers by 4 kJ/mol (6%) on average, 13 of them by over 10, and by at most 26. Converging and vibrating the structures again in a triple-zeta basis on every atom moved 21 smaller cases' barriers by 1.2 kJ/mol (1.4%) on average, and by at most 4. The forces leave out the grid's response. Adding it, on a finer grid, moved 34 structures' free energies by 0.3 kJ/mol on average (0.4% of a typical barrier), and by at most 3.", "separate_reactants": {"about": "The zero of every level is the cluster alone at 1 mol/L, and the etchant together with its waters at 1 mol/L, each in the continuum.", "cluster": {"centre": "Si2", "centre's_charge": 1.08, "centre's_neighbours": [{"atoms": "Si2–Si5", "group": "SiH₃, which leaves", "length_ang": 2.353, "bond_order": 0.93, "charge": 0.33}, {"atoms": "Si2–O1", "group": "OH", "length_ang": 1.664, "bond_order": 0.75, "charge": -0.91, "hydrogen_bonds_accepted": 0, "angle_from_the_leaving_atom": 111}, {"atoms": "Si2–O3", "group": "OH", "length_ang": 1.664, "bond_order": 0.75, "charge": -0.91, "hydrogen_bonds_accepted": 0, "angle_from_the_leaving_atom": 104}, {"atoms": "Si2–Si4", "group": "SiH₃", "length_ang": 2.353, "bond_order": 0.93, "charge": 0.33, "angle_from_the_leaving_atom": 115}], "highest_filled_eV": -9.265, "lowest_empty_eV": 0.773}, "etchant_with_its_waters": {"molecules": "HF + H₂O", "highest_filled_eV": -12.33}}, "mechanism": "associative: the centre takes a new group, and the bond breaks afterwards", "lowest_path_found": [{"point": "the reactants' complex", "molecules": "Si₃H₈O₂ + HF + H₂O", "free_energy_at_25_C_kJ_per_mol": {"ωB97M-V": 21.5, "PBE0-D3(BJ)": 17.9, "r²SCAN-D4": 15.5, "LC-ωPBE-D3(BJ)": 22.8, "CCSD(T)": 24.1, "ωB97M-V in C-PCM": 22.1}, "energy_without_thermal_terms_by_ωB97M-V_kJ_per_mol": -26.5, "centre": "Si2", "centre's_charge": 1.05, "centre's_neighbours": [{"atoms": "Si2–Si5", "group": "SiH₃, which leaves", "length_ang": 2.354, "bond_order": 0.93, "charge": 0.33}, {"atoms": "Si2–O1", "group": "OH", "length_ang": 1.68, "bond_order": 0.72, "charge": -0.87, "hydrogen_bonds_accepted": 1, "angle_from_the_leaving_atom": 103}, {"atoms": "Si2–O3", "group": "OH", "length_ang": 1.658, "bond_order": 0.77, "charge": -0.91, "hydrogen_bonds_accepted": 0, "angle_from_the_leaving_atom": 111}, {"atoms": "Si2–Si4", "group": "SiH₃", "length_ang": 2.352, "bond_order": 0.94, "charge": 0.35, "angle_from_the_leaving_atom": 116}]}, {"point": "saddle 1", "what": "Between the two ends of its descents, Si2–F6 forms, H16 moves from F6 to O7 and H17 moves from O7 to O1.", "unstable_mode_per_cm": "209i", "that_mode_mostly_changes": ["O1–H17", "F6–H16", "O7–H17"], "free_energy_at_25_C_kJ_per_mol": {"ωB97M-V": 72.0, "PBE0-D3(BJ)": 76.7, "r²SCAN-D4": 66.1, "LC-ωPBE-D3(BJ)": 77.1, "CCSD(T)": 85.5, "ωB97M-V in C-PCM": 79.2}, "energy_without_thermal_terms_by_ωB97M-V_kJ_per_mol": 21.8, "centre": "Si2", "centre's_charge": 1.11, "centre's_neighbours": [{"atoms": "Si2–Si5", "group": "SiH₃, which leaves", "length_ang": 2.345, "bond_order": 0.93, "charge": 0.34}, {"atoms": "Si2–O1", "group": "OH", "length_ang": 1.739, "bond_order": 0.6, "charge": -0.8, "hydrogen_bonds_accepted": 1, "angle_from_the_leaving_atom": 117}, {"atoms": "Si2–O3", "group": "OH", "length_ang": 1.731, "bond_order": 0.64, "charge": -0.95, "hydrogen_bonds_accepted": 0, "angle_from_the_leaving_atom": 96}, {"atoms": "Si2–Si4", "group": "SiH₃", "length_ang": 2.35, "bond_order": 0.92, "charge": 0.32, "angle_from_the_leaving_atom": 124}, {"atoms": "Si2–F6", "group": "F", "length_ang": 1.967, "bond_order": 0.3, "charge": -0.66, "hydrogen_bonds_accepted": 1, "angle_from_the_leaving_atom": 82}], "other_changing_bonds": [{"atoms": "O1–H17", "length_ang": 1.34, "bond_order": 0.3}, {"atoms": "F6–H16", "length_ang": 1.593, "bond_order": 0.13}, {"atoms": "O7–H17", "length_ang": 1.106, "bond_order": 0.52}]}, {"point": "intermediate 1", "what": "an adduct", "molecules": "Si₃H₉O₂F + H₂O", "free_energy_at_25_C_kJ_per_mol": {"ωB97M-V": 50.0, "PBE0-D3(BJ)": 57.1, "r²SCAN-D4": 49.6, "LC-ωPBE-D3(BJ)": 55.9, "CCSD(T)": 59.3, "ωB97M-V in C-PCM": 56.1}, "energy_without_thermal_terms_by_ωB97M-V_kJ_per_mol": 3.3, "centre": "Si2", "centre's_charge": 1.14, "centre's_neighbours": [{"atoms": "Si2–Si5", "group": "SiH₃, which leaves", "length_ang": 2.352, "bond_order": 0.92, "charge": 0.33}, {"atoms": "Si2–O1", "group": "OH₂", "length_ang": 1.813, "bond_order": 0.49, "charge": -0.69, "hydrogen_bonds_accepted": 0, "angle_from_the_leaving_atom": 119}, {"atoms": "Si2–O3", "group": "OH", "length_ang": 1.737, "bond_order": 0.62, "charge": -0.95, "hydrogen_bonds_accepted": 0, "angle_from_the_leaving_atom": 94}, {"atoms": "Si2–Si4", "group": "SiH₃", "length_ang": 2.358, "bond_order": 0.91, "charge": 0.31, "angle_from_the_leaving_atom": 125}, {"atoms": "Si2–F6", "group": "F", "length_ang": 1.78, "bond_order": 0.42, "charge": -0.67, "hydrogen_bonds_accepted": 0, "angle_from_the_leaving_atom": 87}], "imaginary_modes_counted_as_real_per_cm": ["10i"]}, {"point": "saddle 2", "what": "Between the two ends of its descents, Si2–Si5 breaks and H9 moves from O3 to Si5.", "unstable_mode_per_cm": "71i", "that_mode_mostly_changes": ["Si5–H9", "Si2–Si5"], "free_energy_at_25_C_kJ_per_mol": {"ωB97M-V": 88.6, "PBE0-D3(BJ)": 93.6, "r²SCAN-D4": 85.2, "LC-ωPBE-D3(BJ)": 108.0, "CCSD(T)": 101.5, "ωB97M-V in C-PCM": 102.6}, "energy_without_thermal_terms_by_ωB97M-V_kJ_per_mol": 47.5, "centre": "Si2", "centre's_charge": 1.55, "centre's_neighbours": [{"atoms": "Si2–Si5", "group": "SiH₃, which leaves", "length_ang": 3.396, "bond_order": 0.13, "charge": -0.27}, {"atoms": "Si2–O1", "group": "OH", "length_ang": 1.64, "bond_order": 0.76, "charge": -0.9, "hydrogen_bonds_accepted": 0, "angle_from_the_leaving_atom": 82}, {"atoms": "Si2–O3", "group": "OH", "length_ang": 1.677, "bond_order": 0.65, "charge": -0.83, "hydrogen_bonds_accepted": 1, "angle_from_the_leaving_atom": 72}, {"atoms": "Si2–Si4", "group": "SiH₃", "length_ang": 2.33, "bond_order": 0.92, "charge": 0.31, "angle_from_the_leaving_atom": 76}, {"atoms": "Si2–F6", "group": "F", "length_ang": 1.626, "bond_order": 0.6, "charge": -0.59, "hydrogen_bonds_accepted": 0, "angle_from_the_leaving_atom": 171}], "other_changing_bonds": [{"atoms": "Si5–H9", "length_ang": 2.45, "bond_order": 0.11}]}, {"point": "the products' complex", "molecules": "Si₂H₅O₂F + SiH₄ + H₂O", "free_energy_at_25_C_kJ_per_mol": {"ωB97M-V": -118.2, "PBE0-D3(BJ)": -95.9, "r²SCAN-D4": -112.6, "LC-ωPBE-D3(BJ)": -102.9, "CCSD(T)": -113.2, "ωB97M-V in C-PCM": -115.6}, "energy_without_thermal_terms_by_ωB97M-V_kJ_per_mol": -157.6, "centre": "Si2", "centre's_charge": 1.61, "centre's_neighbours": [{"atoms": "Si2–Si5", "group": "SiH₄, which leaves", "length_ang": 4.089, "bond_order": 0, "charge": 0.57}, {"atoms": "Si2–O1", "group": "OH", "length_ang": 1.64, "bond_order": 0.76, "charge": -0.91, "hydrogen_bonds_accepted": 0}, {"atoms": "Si2–O3", "group": "OH", "length_ang": 1.624, "bond_order": 0.79, "charge": -0.93, "hydrogen_bonds_accepted": 0}, {"atoms": "Si2–Si4", "group": "SiH₃", "length_ang": 2.342, "bond_order": 0.9, "charge": 0.28}, {"atoms": "Si2–F6", "group": "F", "length_ang": 1.625, "bond_order": 0.6, "charge": -0.59, "hydrogen_bonds_accepted": 0}]}], "barrier": {"at_25_C_kJ_per_mol": {"ωB97M-V": 88.6, "PBE0-D3(BJ)": 93.6, "r²SCAN-D4": 85.2, "LC-ωPBE-D3(BJ)": 108.0, "CCSD(T)": 101.5, "ωB97M-V in C-PCM": 102.6}, "range_over_the_methods_kJ_per_mol": 22.8, "that_range_as_percent_of_ωB97M-V's_barrier": 26, "by_ωB97M-V_it_runs": "from the separate reactants to saddle 2", "its_parts_by_ωB97M-V_kJ_per_mol": {"energy_in_a_vacuum": 124.1, "the_continuum": -76.6, "zero_point_energy": 0.8, "thermal_enthalpy": 0.2, "minus_T_times_entropy": 40.2}, "the_same_rise_by_the_structures'_B3LYP-D4_kJ_per_mol": 111.4}, "rates": [{"celsius": 25, "barrier_by_ωB97M-V_kJ_per_mol": 88.6, "log10_of_the_rate_per_second_with_1_mol_per_L_of_etchant": {"ωB97M-V": -2.7, "PBE0-D3(BJ)": -3.6, "r²SCAN-D4": -2.1, "LC-ωPBE-D3(BJ)": -6.1, "CCSD(T)": -5.0, "ωB97M-V in C-PCM": -5.2}, "log10_of_the_dilute_rate_constant_from_the_separate_reactants_by_ωB97M-V_L_per_mol_s": -2.7}, {"celsius": 80, "barrier_by_ωB97M-V_kJ_per_mol": 96.6, "log10_of_the_rate_per_second_with_1_mol_per_L_of_etchant": {"ωB97M-V": -1.4, "PBE0-D3(BJ)": -2.2, "r²SCAN-D4": -0.9, "LC-ωPBE-D3(BJ)": -4.3, "CCSD(T)": -3.3, "ωB97M-V in C-PCM": -3.5}}], "another_path": {"mechanism": "associative: the centre takes a new group, and the bond breaks afterwards", "points": ["the reactants' complex", "saddle 1", "intermediate 1", {"point": "saddle 3", "what": "Between the two ends of its descents, Si2–Si5 breaks and H18 moves from O1 to O7.", "unstable_mode_per_cm": "56i", "that_mode_mostly_changes": ["Si2–Si5"], "free_energy_at_25_C_kJ_per_mol": {"ωB97M-V": 94.6, "PBE0-D3(BJ)": 101.8, "r²SCAN-D4": 92.2, "LC-ωPBE-D3(BJ)": 115.7, "CCSD(T)": 107.2, "ωB97M-V in C-PCM": 113.0}, "energy_without_thermal_terms_by_ωB97M-V_kJ_per_mol": 53.9, "centre": "Si2", "centre's_charge": 1.58, "centre's_neighbours": [{"atoms": "Si2–Si5", "group": "SiH₃, which leaves", "length_ang": 3.633, "bond_order": 0.07, "charge": -0.29}, {"atoms": "Si2–O1", "group": "OH", "length_ang": 1.678, "bond_order": 0.65, "charge": -0.83, "hydrogen_bonds_accepted": 1, "angle_from_the_leaving_atom": 84}, {"atoms": "Si2–O3", "group": "OH", "length_ang": 1.631, "bond_order": 0.78, "charge": -0.93, "hydrogen_bonds_accepted": 0, "angle_from_the_leaving_atom": 65}, {"atoms": "Si2–Si4", "group": "SiH₃", "length_ang": 2.337, "bond_order": 0.92, "charge": 0.31, "angle_from_the_leaving_atom": 76}, {"atoms": "Si2–F6", "group": "F", "length_ang": 1.619, "bond_order": 0.62, "charge": -0.58, "hydrogen_bonds_accepted": 0, "angle_from_the_leaving_atom": 170}], "other_changing_bonds": [{"atoms": "O1–H18", "length_ang": 1.425, "bond_order": 0.23}, {"atoms": "O7–H18", "length_ang": 1.062, "bond_order": 0.58}]}, {"point": "intermediate 2", "what": "an intermediate with the bond broken and a new group on the centre", "molecules": "Si₂H₅O₂F + SiH₃⁻ + H₃O⁺", "free_energy_at_25_C_kJ_per_mol": {"ωB97M-V": 85.8, "PBE0-D3(BJ)": 88.7, "r²SCAN-D4": 78.1, "LC-ωPBE-D3(BJ)": 107.7, "CCSD(T)": 97.6, "ωB97M-V in C-PCM": 100.6}, "energy_without_thermal_terms_by_ωB97M-V_kJ_per_mol": 42.9, "centre": "Si2", "centre's_charge": 1.57, "centre's_neighbours": [{"atoms": "Si2–Si5", "group": "SiH₃, which leaves", "length_ang": 4.259, "bond_order": 0, "charge": -0.19}, {"atoms": "Si2–O1", "group": "OH", "length_ang": 1.608, "bond_order": 0.87, "charge": -0.93, "hydrogen_bonds_accepted": 0, "angle_from_the_leaving_atom": 40}, {"atoms": "Si2–O3", "group": "OH", "length_ang": 1.673, "bond_order": 0.67, "charge": -0.85, "hydrogen_bonds_accepted": 1, "angle_from_the_leaving_atom": 80}, {"atoms": "Si2–Si4", "group": "SiH₃", "length_ang": 2.336, "bond_order": 0.93, "charge": 0.34, "angle_from_the_leaving_atom": 152}, {"atoms": "Si2–F6", "group": "F", "length_ang": 1.627, "bond_order": 0.6, "charge": -0.59, "hydrogen_bonds_accepted": 0, "angle_from_the_leaving_atom": 91}]}, {"point": "saddle 4", "what": "Between the two ends of its descents, H8 moves from O1 to Si5.", "unstable_mode_per_cm": "933i", "that_mode_mostly_changes": ["O1–H8", "Si5–H8"], "free_energy_at_25_C_kJ_per_mol": {"ωB97M-V": 88.7, "PBE0-D3(BJ)": 88.2, "r²SCAN-D4": 73.1, "LC-ωPBE-D3(BJ)": 107.3, "CCSD(T)": 100.9, "ωB97M-V in C-PCM": 105.4}, "energy_without_thermal_terms_by_ωB97M-V_kJ_per_mol": 52.9, "centre": "Si2", "centre's_charge": 1.56, "centre's_neighbours": [{"atoms": "Si2–Si5", "group": "SiH₃, which leaves", "length_ang": 4.181, "bond_order": 0, "charge": -0.02}, {"atoms": "Si2–O1", "group": "OH", "length_ang": 1.593, "bond_order": 0.94, "charge": -0.99, "hydrogen_bonds_accepted": 0, "angle_from_the_leaving_atom": 37}, {"atoms": "Si2–O3", "group": "OH", "length_ang": 1.684, "bond_order": 0.65, "charge": -0.84, "hydrogen_bonds_accepted": 1, "angle_from_the_leaving_atom": 83}, {"atoms": "Si2–Si4", "group": "SiH₃", "length_ang": 2.338, "bond_order": 0.92, "charge": 0.32, "angle_from_the_leaving_atom": 151}, {"atoms": "Si2–F6", "group": "F", "length_ang": 1.633, "bond_order": 0.59, "charge": -0.6, "hydrogen_bonds_accepted": 0, "angle_from_the_leaving_atom": 92}], "other_changing_bonds": [{"atoms": "O1–H8", "length_ang": 1.176, "bond_order": 0.45}, {"atoms": "Si5–H8", "length_ang": 1.894, "bond_order": 0.48}]}, "the products' complex"], "barrier_at_25_C_kJ_per_mol": {"ωB97M-V": 94.6, "PBE0-D3(BJ)": 101.8, "r²SCAN-D4": 92.2, "LC-ωPBE-D3(BJ)": 115.7, "CCSD(T)": 107.2, "ωB97M-V in C-PCM": 113.0}}, "net_reaction": {"about": "That bond's reaction with the neutral reagent, between separate molecules in the continuum with no explicit water, each at 1 mol/L but for water, which is pure. Against eight measured equilibria, ωB97M-V's net reactions are 28 kJ/mol (109%) too favourable for the four in which HF replaces a borate's OH, and 6 (47%) off on average for the rest. Against the NBS tables (Wagman et al., J. Phys. Chem. Ref. Data 11, Suppl. 2, 1982), ωB97M-V in SMD hydrates a lone HF 14 kJ/mol (43%) too weakly, and a water 4 kJ/mol (16%) too strongly, which by itself makes the side with HF too high.", "smiles": "F + O[Si](O)([SiH3])[SiH3] >> O[Si](O)(F)[SiH3] + [SiH4]", "free_energy_at_25_C_kJ_per_mol": {"ωB97M-V": -163.4, "PBE0-D3(BJ)": -140.1, "r²SCAN-D4": -158.7, "LC-ωPBE-D3(BJ)": -147.7, "CCSD(T)": -158.3, "ωB97M-V in C-PCM": -165.0}, "energy_without_thermal_terms_by_ωB97M-V_kJ_per_mol": -156.4}, "starts_in_the_search": 10325, "series": ["Si–SiH₃, with OH or SiH₃ on the centre, in which what changes is the number of SiH₃ groups on the centre", "Si(SiH₃)–SiH₃, with H or OH on the centre, in which what changes is the number of OH groups on the centre", "Si(SiH₃)–SiH₃, with OH or F on the centre, in which what changes is the number of F groups on the centre", "M(OH)₂ with two M′H₃ groups, one of which leaves, in which what changes is the elements M and M′", "Si(SiH₃)(OH)₂–SiH₃ with each etchant"], "structures_ang": {"the separate cluster": ["O -1.272 -1.494 0.429", "Si -0.250 -0.180 0.429", "O -0.117 0.490 1.946", "Si -1.259 1.321 -1.077", "Si 1.951 -0.820 -0.104", "H -1.014 -2.288 0.924", "H -0.899 0.903 2.347", "H -2.605 1.724 -0.587", "H -0.422 2.542 -1.217", "H -1.409 0.693 -2.417", "H 2.867 0.349 -0.034", "H 1.998 -1.378 -1.482", "H 2.433 -1.861 0.844"], "the reactants' complex": ["O 0.577 -1.337 -0.062", "Si 0.324 0.185 0.603", "O 1.091 1.343 -0.301", "Si 1.266 0.345 2.752", "Si -2.016 0.421 0.495", "F 0.313 1.089 -2.957", "O -0.021 -1.307 -2.762", "H 1.445 -1.759 0.049", "H 0.846 1.413 -1.248", "H 1.045 1.708 3.302", "H 2.729 0.079 2.697", "H 0.631 -0.646 3.660", "H -2.680 -0.606 1.341", "H -2.485 0.260 -0.907", "H -2.419 1.768 0.980", "H -0.945 -1.564 -2.914", "H 0.151 -1.480 -1.804", "H 0.147 0.087 -2.923"], "saddle 1": ["O -0.965 -0.028 1.253", "Si -0.445 0.109 -0.401", "O -2.037 0.283 -1.057", "Si 0.229 -1.928 -1.358", "Si 0.340 2.210 -1.087", "F 1.352 0.012 0.394", "O 0.863 -0.078 2.820", "H -1.906 0.134 1.424", "H -2.599 -0.507 -1.048", "H -0.844 -2.604 -2.146", "H 1.376 -1.716 -2.285", "H 0.681 -2.892 -0.315", "H -0.655 3.027 -1.839", "H 0.771 3.016 0.090", "H 1.532 2.059 -1.969", "H 1.426 -0.087 1.982", "H -0.099 -0.074 2.274", "H 0.979 -0.936 3.267"], "intermediate 1": ["O -0.089 -0.032 1.467", "Si 0.487 0.019 -0.252", "O -1.157 0.272 -0.751", "Si 0.867 -2.092 -1.232", "Si 1.233 2.067 -1.136", "F 2.081 -0.130 0.527", "O -2.460 0.218 2.329", "H -1.067 0.070 1.791", "H -1.775 -0.463 -0.615", "H -0.312 -2.645 -1.959", "H 1.984 -2.011 -2.216", "H 1.269 -3.100 -0.210", "H 0.258 2.762 -2.021", "H 1.572 3.008 -0.028", "H 2.485 1.875 -1.923", "H -2.937 0.917 1.852", "H 0.540 -0.147 2.198", "H -2.980 -0.589 2.179"], "saddle 2": ["O -0.843 -2.053 -0.609", "Si -0.649 -0.800 0.431", "O -0.967 0.692 -0.265", "Si 1.240 -0.867 1.795", "Si 1.898 -0.068 -1.693", "F -1.978 -0.951 1.356", "O -2.625 2.443 0.166", "H -0.141 -2.194 -1.266", "H -0.166 0.921 -0.818", "H 2.286 -1.703 1.159", "H 0.906 -1.461 3.121", "H 1.743 0.512 2.005", "H 2.090 0.586 -3.054", "H 3.325 0.045 -1.185", "H 1.945 -1.522 -2.155", "H -2.658 2.637 1.123", "H -1.894 1.654 -0.016", "H -3.512 2.128 -0.094"], "the products' complex": ["O -1.953 -1.998 0.319", "Si -1.288 -0.687 1.047", "O 0.296 -0.945 1.288", "Si -1.766 1.354 0.002", "Si 1.487 -0.883 -1.949", "F -2.050 -0.695 2.483", "O 1.969 1.108 1.563", "H -1.614 -2.271 -0.548", "H 0.094 -1.392 -1.924", "H -1.033 2.454 0.682", "H -3.225 1.625 0.069", "H -1.346 1.297 -1.420", "H 1.953 -0.822 -3.357", "H 1.530 0.477 -1.361", "H 2.367 -1.794 -1.180", "H 2.028 1.551 0.700", "H 0.915 -0.172 1.419", "H 1.635 1.792 2.166"], "saddle 3": ["O -0.604 -1.092 -0.092", "Si -0.818 0.431 0.578", "O -1.393 1.513 -0.499", "Si 1.055 1.083 1.814", "Si 1.584 1.478 -1.939", "F -2.074 0.129 1.554", "O -1.987 -3.148 0.120", "H 0.115 -1.222 -0.735", "H -0.616 1.757 -1.095", "H 2.271 0.481 1.216", "H 0.925 0.606 3.218", "H 1.164 2.561 1.809", "H 1.729 1.812 -3.420", "H 2.841 2.181 -1.443", "H 2.158 0.064 -2.001", "H -2.040 -3.405 1.062", "H -2.899 -2.971 -0.185", "H -1.412 -2.259 0.036"], "intermediate 2": ["O 0.444 -0.723 -1.115", "Si -0.520 0.560 -1.217", "O -0.550 1.294 0.286", "Si 0.115 2.033 -2.915", "Si 0.143 -2.819 1.289", "F -2.060 0.103 -1.473", "O 0.439 0.455 2.452", "H 0.338 -1.447 -0.371", "H -1.116 2.070 0.436", "H 1.516 2.464 -2.683", "H 0.013 1.351 -4.230", "H -0.777 3.221 -2.901", "H -1.120 -3.596 1.617", "H 1.167 -3.859 1.713", "H 0.177 -2.034 2.622", "H 1.394 0.662 2.480", "H 0.350 -0.548 2.453", "H 0.049 0.814 1.556"], "saddle 4": ["O -1.239 -0.520 0.464", "Si 0.199 -0.874 1.051", "O 1.283 0.318 0.562", "Si 0.250 -1.180 3.369", "Si -1.786 0.188 -2.472", "F 0.802 -2.232 0.371", "O 1.051 1.948 -1.329", "H -1.463 -0.276 -0.664", "H 2.219 0.243 0.817", "H 1.635 -1.451 3.836", "H -0.616 -2.331 3.730", "H -0.259 0.042 4.042", "H -3.039 0.912 -2.905", "H -0.757 1.207 -2.981", "H -1.638 -0.835 -3.573", "H 1.882 1.954 -1.843", "H 1.150 1.259 -0.537", "H 0.326 1.629 -1.938"]}, "run_times": ["search by a learned potential (OrbMol-v2) plus a model of solvation, 2 runs (13 to 18 atoms): 25 to 1,025 s each on 16 vCPUs (AMD EPYC, Intel Xeon).", "convergence of saddles, with the descents to their ends, by B3LYP-D4 in C-PCM water, in PySCF, 4 runs (18 atoms): 360 to 1,008 s each on 8 vCPUs (AMD EPYC).", "relaxation of the lowest candidates by B3LYP-D4 in C-PCM water, in PySCF, 4 runs (18 atoms): 187 to 276 s each on 8 vCPUs (AMD EPYC, Intel Xeon).", "vibrations by B3LYP-D4 in C-PCM water, in PySCF, 8 runs (18 atoms): 169 to 313 s each on 16 vCPUs (AMD EPYC, Intel Xeon).", "relaxation of the lowest candidates by B3LYP-D4 in C-PCM water, in PySCF, 5 runs (2 to 13 atoms): 12 to 106 s each on 4 vCPUs (AMD EPYC).", "vibrations by B3LYP-D4 in C-PCM water, in PySCF, 5 runs (2 to 13 atoms): 7 to 368 s each on 4 vCPUs (AMD EPYC).", "search by a learned potential (OrbMol-v2) plus a model of solvation, 4 runs (2 to 10 atoms): 11 to 263 s each on 4 vCPUs (AMD EPYC).", "def2-TZVPD single points in PySCF, in four functionals in SMD water, and in ωB97M-V also in C-PCM and a vacuum, 13 runs (2 to 18 atoms): 11 to 437 s each on 4 vCPUs (AMD EPYC, Intel Xeon)."]}